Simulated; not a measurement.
{"film": "TiSi", "face": "TiSi(210)", "precursor": "Ti(C6H6)2", "co_reactants": ["SiH2I2"], "abbreviations": {"C6H6": "benzene, C6H6"}, "about": "A calculated cycle of thermal atomic layer deposition (ALD), in growth on one face of the film itself, so it says nothing of nucleation on another material. Its values are calculated, and use a measurement only where they say so. The precursor and the process may never have been tried, and volatility wasn't calculated. * marks an adsorbed species, (g) a gas and (s) a solid. Formulas show which atoms are joined, and no multiple bonds.", "caveat": "In rev-vdW-DF2's tests of this slab with Cl, CO and an adatom, a finer k-mesh than the energies' moved an energy of adsorption by up to 0.005 eV (0.3%), a wider cell (where the site was the same) by 0.006 eV (0.4%), and more held layers by 0.03 eV (1.6%), where the percentages are of those energies' mean size.", "series": ["Thermal ALD on TiSi(210) with SiH2I2, in which the metal's precursor changes", "Thermal ALD on TiSi(210) from Ti(C6H6)2, in which the co-reactant changes", "Thermal ALD from Ti(C6H6)2 and SiH2I2, in which the film or its face changes"], "conditions": "Ti(C6H6)2 at 10 Pa for 2 s, then SiH2I2 at 100 Pa for 10 s, each followed by 5 s in vacuum.", "method": {"slab": "The slab was cut from the crystal at rev-vdW-DF2's lattice (a = 6.520, b = 3.632, c = 4.994 Å), and is 8.2 Å thick, with its lowest 56% of atoms held and Si outermost. In rev-vdW-DF2 it had the lowest surface energy of 38 endings of 9 low-index faces that aren't polar, each in its smallest cell, at chemical potentials midway between those of the film's equilibria with its two neighbouring solids.", "dft": "Plane-wave PAW DFT in our DFT code. Each adsorbed fragment and each step was calculated alone on a slab about 11 to 14 Å wide. Learned potentials proposed poses and paths, and rev-vdW-DF2 gave the structures and the adsorbates' harmonic vibrations. r²SCAN+rVV10, optB88-vdW and RPBE are single points on those. optB88-vdW is close kin to rev-vdW-DF2, so their agreement shows little. RPBE has no dispersion, and can leave a molecule unbound on those structures, which acts as a false barrier to its landing, so its kinetics means little for bulky precursors.", "network": "The steps were listed by rule: the loss of each ligand, the scissions of small fragments, chosen transfers of H and of ligands, and the ways to volatile products. A step outside that list may be faster. A metal complex or silane that any of our cycles doses is taken only in the pose in which it lands, even where a step makes it on the face. Some have a form that is lower by 0.2 to about 2 eV, so such a step can be far too slow. A larger ligand breaks down only by the one or two routes that a rough search with the learned potential PET-MAD found easiest, and takes H in one order. That choice matters: for one Ru precursor, adding other cycles' carbon fragments cut the growth 7 to 600 times, and the precursor's own deposition thousands of times.", "rates": "Harmonic transition-state theory, on the adsorbates' own modes less a saddle's lowest, with those under 50 cm⁻¹ raised to that, and ideal gases with their full entropy. There's no tunnelling, and equivalent paths count once. Diffusion and a molecule's landing in its adsorbed state are assumed to have no barrier. An atom joins or leaves a solid, with no barrier, as a bare adatom. On a flat face a lone one usually lies well above the solid, so the last ligand may leave more easily at a real step or island. A metal atom can also do so with one of the face's O, as at a kink, and in a further run with one halogen. Either can give etching, which may or may not be real. Where DFT's layers of a compound film's own elements, or of Al or Zn, gather into islands, atoms also pass straight between those and the solids, which can speed etching as well as growth, though a step's values are a lone adatom's. Other atoms first have to leave theirs.", "simulation": "Our own mean-field rate equations, with 15 sites a nm² and nothing fitted to measurements, ran from the clean face for up to 100 cycles. Residues can go on building up for thousands, so even a growth that isn't marked as still changing may later fall, or stop. By-products never return, one with a metal, Si or B but no C or H leaves no faster than its vapour pressure in that functional allows (where it isn't also a reactant, and the calculated solids and 100 Pa of O2 can make it up; RPBE's is often many powers of ten above the others', and can give false etching), and the face keeps its structure. In a cycle, residues stay on top and block the face, and a solid that their chemical potentials favour is only noted. The precursor was also run by itself, on the steps that all its cycles on this face share, and once more with its metal's carbides, nitrides, oxides and phosphides free to grow and one atomic layer of the film within reach. Any carbon of its own can also become graphite, with no barrier, in a third such run, and in no other. In those three its own O, and its N except on a nitride, are crowded as its other fragments are. No other solid has a surface of its own, so the model can miss the growth of an oxide that ends a real window. The cycles ended sooner only where they repeated exactly, or were very slow to integrate. Any others are marked as still changing if their deposit varied by over 5% plus 0.005 atoms a nm² in the last 30, unless they swing. A swing's mean can depend on the time steps. The metal and each calculated compound of the film's two elements can grow, with no barrier to nucleation or to mixing, though a bare metal atom reaches a compound only through its pure solid, and one atomic layer of the earlier film can react in each cycle, or in the whole of a reactant's run by itself. Many windows rest on that depth. Si or B that nothing takes up stays adsorbed, so its dose limits itself by assumption. Bare foreign adatoms that are under 1e-20 a site name no solid, unless the face also holds islands of them, or bare carbon chains. A gas whose solids weren't calculated is assumed to have another halide's vapour pressure: TiI3 takes TiBr3's and TiI4 takes TiBr4's. In rev-vdW-DF2 at 300 °C, 37 pairs of one metal's like chlorides, bromides and iodides, of which at least one was under 100 Pa, differed by a mean 0.8 powers of ten (6% of the free energy of vaporisation), and Mo's and Rh's fluorides by up to 4.", "crowding": "A fragment's binding weakens as in DFT's layers of it, or of one with the same two or more atoms other than H, and steeply beyond the densest, which a small cell can make too sharp for a large ligand. Any other, and NH3, is raised by the layer's spreading pressure times its van der Waals footprint, and if it's volatile by at most its binding. Any attraction in DFT's layers is left out, unless single atoms gather into islands. A gas with a calculated vapour pressure counts as volatile above 1e-4 Pa, a sharp switch that can itself start or stop the growth. Only this cycle's own layers lend their curves, so another cycle on this face may crowd the same fragment differently. A molecule that may lie on top of the layer takes almost no room, so one that evaporates slowly can pile up past a layer. A metal complex's saddle is raised as its reactants are, and any other by the mean of its two sides. There are no hydrogen bonds between unlike species, so NH3 and H2O are hindered too much. In 5678 of our rev-vdW-DF2 calculations of a fragment or a saddle in a layer of another, made after this rule was chosen, the mean rise was 0.52 eV, and 0.80 eV by this rule, whose mean error was 0.50 eV (77% of the rises' mean size). 40% of those layers were of O, CO, Cl or F, and 75% on pure metals. A full layer can jam, since a step's products need their whole size in it, which can give a false lack of growth. Growth can be very sensitive to those sizes: making one residue 7% smaller cut one cycle's a hundredfold, and giving fragments that differ only in H their own sizes, in place of one, moved some onsets by over 200 K, in several functionals alike. The model also assumes that H crowds only H, that bare metal atoms crowd only each other, that a co-reactant's own O, N, halogen, Si, B, Al or Zn species crowd only each other (but for O beside a halide or oxide precursor), and that all the rest crowd each other. In DFT's layers those groups do crowd each other. The assumption stands in for a real layer's defects and for reactions on top of it, so the groups' amounts can add up to more than a real face holds. One further run has a single group. Where a layer was calculated in two cells, and its lone fragment binds more strongly in the wider one than in the narrower, that gain is left out, as is any smaller repulsion."}, "checks_against_measurements": ["This model missed our pass mark against published processes (70% of each outcome right, and temperatures within 50 K, better than guessing their median and 75% in order). So did an earlier version, whose cases guided its changes. It ran at its own doses, on flat faces, and is fitted to no case, but wasn't built blind to any. Growth counted, self-limited or not, at any temperature that the paper tried, unless one foreign solid stayed favoured. The figures are rev-vdW-DF2's. Its new cases are too few for a pass. Of 6 processes that grew the metal, it grew it in 3, but all of those are just old cases with one more dose. In 6 that grew an oxide or a nitride, it grew no metal, but nothing else either. For 7 precursors, its temperatures of decomposition were a mean 219 K from the published ones (42% of the absolute temperature; +162 K with its sign), or 120 K (23%; +40 K) if their carbon can become graphite, against 85 K for guessing their median. Many of the published ones are only upper bounds, and one is disputed. On the old cases, which are no test of the changes, it grew the metal in 19 of the 24 that did (RPBE in 4, and rev-vdW-DF2 in 2 if every adsorbate crowds every other), and wrongly in 3 of the 11 that didn't. It was off by 78 K (16%; +58 K) in 18 lowest reported temperatures of growth, against 47 K for guessing, and by 267 K (50%; +255 K) in 8 of decomposition, or 126 K (24%; +37 K) with graphite, against 86 K. Temperatures outside 50 to 650 °C count as those ends, and without graphite 9 of the 15 precursors didn't decompose below 650 °C. Most of the processes that grew the metal burn the ligands of Ru, Rh or Ir, and none confirms the model's growth from a chloride, or of a silicide or an aluminide.", "The model also missed our pass mark on published processes for Co, Cu, Ni, Pt, W and four nitrides, with no silicide or aluminide among them. They were listed beforehand, but the model was then changed after runs on closely related cycles, and a few weren't calculated. In rev-vdW-DF2 it grew the metal in 13 of 15 that did (7 if every adsorbate crowds every other, and 4 in RPBE), though two of those were only a Cu precursor's own decomposition. The count stayed at 13 until more of nitrogen's steps were added, which made it 14, but that came after these results had been seen, so the gain is no test. It grew the metal in just 2 of 12 more that had been set aside as poorer tests. It grew a conducting nitride in 2 of 10 that did, and only from 450 °C. Of 28 that gave an oxide, another nitride or nothing, it wrongly grew the conductor in 11 (4 with that crowding), and nothing in 14. With O₂ or O₃ as the only co-reactant, all 12 processes of Co, Cu, Ni and W really gave oxides, but it gave the metal in 7. It was off by a mean 122 K (23% of the absolute temperature; +89 K with its sign) in 11 lowest reported temperatures of growth, most of all on the nitrides, against 79 K for guessing their median. In 11 temperatures of decomposition, many only bounds and none on Cu or Ni, it was off by 264 K (51%; +264 K), or 135 K (26%; +84 K) with graphite, against 66 K. Those figures count as 650 °C the 2 that didn't grow below that, and the 7 that didn't decompose (1 with graphite).", "Against the tabulated enthalpies of 26 whole reactions of 12 precursors (halides, carbonyls and RuO₄), for each molecule of precursor, the mean absolute error was 1.57 eV (47% of the mean size) in rev-vdW-DF2, 1.59 (47%) in r²SCAN+rVV10, 1.94 (57%) in optB88-vdW and 1.76 (52%) in RPBE. Every one was too far uphill in every method, so the methods' spread doesn't show this error. VASP repeated three of them in all but RPBE, and was a further 0.05 to 0.36 eV uphill (2% to 13% of the error). In rev-vdW-DF2, 93 differences between them of over 0.3 eV (5.1 on average) were 15% off, and 95% had the right sign. So rev-vdW-DF2 missed our pass mark (0.5 eV and 15%). For 3 that burn two precursors' ligands, the mean absolute error was 5.53 eV (8.9% of the mean size) in rev-vdW-DF2, 4.46 (7.1%) in r²SCAN+rVV10, 5.67 (9.1%) in optB88-vdW and 4.88 (7.8%) in RPBE. So rev-vdW-DF2 missed our pass mark (the same).", "Against 15 barriers of small molecules on Ru, Rh, Ir and NiAl, derived from measurements (three are those of functionals that match molecular beams, one of them RPBE), the mean absolute error was 0.41 eV (46% of the mean size) in rev-vdW-DF2, 0.50 (55%) in r²SCAN+rVV10, 0.35 (39%) in optB88-vdW and 0.16 (18%) in RPBE. On average rev-vdW-DF2 put the 7 from the gas 0.56 eV (77%) too low, the 5 splittings on the surface 0.29 eV (31%) too low and the 3 recombinations 0.28 eV (22%) too high. In rev-vdW-DF2, 29 differences between them of over 0.2 eV (0.87 on average) were 58% off, and 86% had the right sign. So rev-vdW-DF2 missed our pass mark (0.2 eV and 25%, with differences under 50% off and 85% right in sign). RPBE met it. Trends between faces are barely tested. No measured case had a halogen, a precursor or a large ligand, or was on Mo or a silicide.", "Against 9 binding energies of H, O and small molecules on Ru, Rh and Ir, derived from measurements, the mean absolute error was 0.33 eV (29% of the mean size) in rev-vdW-DF2, 0.49 (43%) in r²SCAN+rVV10, 0.33 (29%) in optB88-vdW and 0.29 (25%) in RPBE. In rev-vdW-DF2, all of them were too strong. RPBE's error is mostly that of NH₃ and two alkanes, which it binds too weakly or not at all. In rev-vdW-DF2, 7 differences between them of over 0.2 eV (0.61 on average) were 25% off, and 100% had the right sign. So rev-vdW-DF2 missed our pass mark (0.2 eV and 25%, with differences under 50% off and 85% right in sign). Trends between faces are barely tested. No measured case had a halogen, a precursor or a large ligand, or was on Mo or a compound."], "this_network": {"fragments": 75, "steps": {"with a saddle": 86, "with no saddle on their lowest proposed path": 4, "with an estimated top": 1, "dropped, since a fragment of theirs falls apart by itself": 2}, "layers": 12}, "how_steps_are_given": "Each functional's list is the reaction energy and the barrier (electronic, in eV), and log10 of the rate constant per second at 200, 300 and 400 °C. All are for the bare face, and count from reactants that lie apart, so crowding changes them. A rate is the constant times each reactant's coverage, and a landing's is for one site at its dose's pressure. The bonds and the prefactor are rev-vdW-DF2's, and the prefactor goes with the electronic barrier at 300 °C. The lists of fastest steps rank only scissions, chosen transfers and desorption, and not additions or most other reverse steps, which may be faster.", "cycle": {"simulation": "rev-vdW-DF2's at 425 °C", "outcome": "self-limited growth, off the film's composition, with solid SiC favoured", "its last cycle's balance for each Ti atom, to two figures, without traces but with side reactions, which an endless supply of gas can make huge": "Ti(C6H6)2(g) + 53000 SiH2I2(g) → 0.99 TiSi2(s) + 1.9 C6H6(g) + 31 SiI4(g) + 840 SiHI3(g) + 51000 SiI2(g) + 1100 SiH3I(g) + 0.24 C2H2(g) + 51000 H2(g) + 63 I2(g) + 0.057 CH4(g) + 60 HI(g) + 3.5 I(g)", "route": "One closed route along that cycle's net flows, for one unit of TiSi2. Others run beside it, so its net reaction needn't be the balance.", "net": {"reaction": "Ti(C6H6)2(g) + 4 SiH2I2(g) → TiSi2(s) + 2 C6H6(g) + 2 SiHI3(g) + 2 H2(g) + 2 HI(g)", "electronic energy, and free energy at 200, 300 and 400 °C with each gas at 1 bar, in eV": {"rev-vdW-DF2": [-0.65, -2.31, -2.63, -2.95], "r²SCAN+rVV10": [-0.4, -2.05, -2.37, -2.69], "optB88-vdW": [-0.32, -1.97, -2.29, -2.61], "RPBE": [-0.72, -2.38, -2.69, -3.02]}, "agreement": "The functionals agree on the sign at 300 °C, where they differ by up to 0.40 eV, or 16% of its mean size.", "by_other_methods": {"about": "Enthalpy at 298 K, partly from measurement. The gases and the solid's free atoms are in each method, in Gaussians, with rev-vdW-DF2's vibrations. The atoms condense by their elements' measured enthalpies of sublimation (CRC Handbook, 2000), and a compound forms from its elements in rev-vdW-DF2. It has no spin–orbit coupling, whose lowering of a heavy atom would put deposition further downhill. No rate or simulation uses it. Against the tabulated enthalpies of 12 reductions of gaseous halides and oxides by H₂, the mean absolute error was 0.46 eV (20% of the mean size) in ωB97M-V, 0.55 (23%) in ωB97M(2) and 0.35 (15%) in CCSD(T). So ωB97M-V missed our pass mark (0.5 eV and 15%). On the 26 reactions by which the slabs' methods were checked, the mean absolute error was 0.72 eV (21% of the mean size) in ωB97M-V, 0.85 (25%) in ωB97M(2) and 0.32 (9.4%) in CCSD(T). On the 3 that burn ligands, the mean absolute error was 1.68 eV (2.7% of the mean size) in ωB97M-V, 1.68 (2.7%) in ωB97M(2) and 0.32 (2.1%) in CCSD(T) (on the 1 that gave a value). No scored case had Rh or Ir.", "enthalpy_at_25_°C_eV": {"CCSD(T)": -0.77, "ωB97M-V": -1.52, "ωB97M(2)": -0.78}}}, "doses": [{"dose": "Ti(C6H6)2", "sum": "Ti(C6H6)2(g) → Ti(cyclo[CCHCHCHCHCH])* + CCHCHCHCC* + 2 H2(g)", "steps": [{"step": "Ti(C6H6)2(g) → Ti(C6H6)2*", "rev-vdW-DF2": [-1.03, 0.0, 3.8, 3.7, 3.7], "r²SCAN+rVV10": [-1.09, 0.0, 3.8, 3.7, 3.7], "optB88-vdW": [-1.11, 0.0, 3.8, 3.7, 3.7], "RPBE": [0.09, 0.09, -1.6, -1.2, -0.8]}, {"step": "Ti(C6H6)2* → Ti(cyclo[CCHCHCHCHCH])(C6H6)* + H*", "rev-vdW-DF2": [-0.67, 0.26, 10.1, 10.3, 10.4], "r²SCAN+rVV10": [-0.58, 0.38, 8.8, 9.3, 9.6], "optB88-vdW": [-0.49, 0.39, 8.6, 9.1, 9.4], "RPBE": [0.49, 1.09, 1.2, 3.0, 4.2], "bonds_at_the_saddle": "C–H 1.46 Å", "log10_prefactor": 12.6}, {"step": "Ti(cyclo[CCHCHCHCHCH])(C6H6)* → Ti(C6H6)* + cyclo[CCHCHCHCHCH]*", "rev-vdW-DF2": [0.04, 0.35, 8.5, 9.2, 9.6], "r²SCAN+rVV10": [-0.05, 0.35, 8.5, 9.1, 9.6], "optB88-vdW": [-0.07, 0.32, 8.7, 9.4, 9.8], "RPBE": [-0.43, 0.31, 8.8, 9.5, 9.9], "bonds_at_the_saddle": "Ti–C 3.23 Å", "log10_prefactor": 12.2}, {"step": "Ti(C6H6)* → Ti(cyclo[CCHCHCHCHCH])* + H*", "rev-vdW-DF2": [-0.08, 1.06, 2.8, 4.5, 5.7], "r²SCAN+rVV10": [-0.05, 1.14, 1.9, 3.8, 5.2], "optB88-vdW": [0.06, 1.11, 2.3, 4.1, 5.4], "RPBE": [0.33, 1.15, 1.8, 3.7, 5.1], "bonds_at_the_saddle": "C–H 1.71 Å", "log10_prefactor": 13.8}, {"step": "cyclo[CCHCHCHCHCH]* → cyclo[CCCHCHCHCH]* + H*", "rev-vdW-DF2": [0.36, 0.97, 4.4, 6.0, 7.1], "r²SCAN+rVV10": [0.41, 1.06, 3.4, 5.1, 6.4], "optB88-vdW": [0.44, 1.01, 4.0, 5.6, 6.7], "RPBE": [0.45, 0.95, 4.6, 6.1, 7.2], "bonds_at_the_saddle": "C–H 1.68 Å", "log10_prefactor": 14.4}, {"step": "cyclo[CCCHCHCHCH]* → CCHCHCHCHC*", "rev-vdW-DF2": [-0.08, 1.04, 2.7, 4.5, 5.8], "r²SCAN+rVV10": [-0.1, 1.18, 1.2, 3.3, 4.8], "optB88-vdW": [-0.04, 1.09, 2.2, 4.1, 5.4], "RPBE": [0.34, 1.28, 0.1, 2.4, 4.0], "bonds_at_the_saddle": "C–C 1.90 Å", "log10_prefactor": 13.6}, {"step": "CCHCHCHCHC* → CCHCHCHCC* + H*", "rev-vdW-DF2": [0.48, 1.33, 0.8, 3.0, 4.6], "r²SCAN+rVV10": [0.55, 1.43, -0.2, 2.2, 3.9], "optB88-vdW": [0.51, 1.41, 0.0, 2.3, 4.0], "RPBE": [0.61, 1.41, 0.0, 2.3, 4.0], "bonds_at_the_saddle": "C–H 1.63 Å", "log10_prefactor": 14.7}, {"step": "2 H* → H2*", "times": "2", "rev-vdW-DF2": [0.11, 0.74, 6.3, 7.6, 8.5], "r²SCAN+rVV10": [0.14, 0.79, 5.8, 7.2, 8.2], "optB88-vdW": [0.07, 0.74, 6.3, 7.6, 8.6], "RPBE": [-0.01, 0.69, 6.8, 8.0, 8.9], "bonds_at_the_saddle": "H–H 1.36 Å", "log10_prefactor": 14.1}, {"step": "H2* → H2(g)", "times": "2", "rev-vdW-DF2": [0.38, 0.38, 11.3, 11.9, 12.2], "r²SCAN+rVV10": [0.42, 0.42, 10.9, 11.5, 12.0], "optB88-vdW": [0.36, 0.36, 11.6, 12.1, 12.4], "RPBE": [0.17, 0.17, 13.0, 13.1, 13.1], "log10_prefactor": 15.2}]}, {"dose": "SiH2I2", "sum": "Ti(cyclo[CCHCHCHCHCH])* + CCHCHCHCC* + 4 SiH2I2(g) → TiSi2(s) + 2 C6H6(g) + 2 SiHI3(g) + 2 HI(g)", "steps": [{"step": "Ti(cyclo[CCHCHCHCHCH])* → Ti* + cyclo[CCHCHCHCHCH]*", "rev-vdW-DF2": [1.95, 2.17, -9.7, -5.6, -2.7], "r²SCAN+rVV10": [1.89, 2.15, -9.5, -5.4, -2.5], "optB88-vdW": [1.78, 1.98, -7.7, -4.0, -1.3], "RPBE": [1.75, 2.01, -8.0, -4.2, -1.5], "bonds_at_the_saddle": "Ti–C 3.07 Å", "log10_prefactor": 13.5}, {"step": "SiH2I2(g) → SiH2I2*", "times": "4", "rev-vdW-DF2": [-2.08, 0.0, 4.7, 4.6, 4.6], "r²SCAN+rVV10": [-2.03, 0.0, 4.7, 4.6, 4.6], "optB88-vdW": [-2.01, 0.0, 4.7, 4.6, 4.6], "RPBE": [-0.77, 0.0, 4.7, 4.6, 4.6]}, {"step": "SiH2I2* → SiHI2* + H*", "times": "4", "rev-vdW-DF2": [-0.22, 0.27, 10.7, 11.1, 11.4], "r²SCAN+rVV10": [-0.12, 0.25, 11.0, 11.3, 11.6], "optB88-vdW": [-0.25, 0.31, 10.3, 10.8, 11.1], "RPBE": [-0.13, 0.17, 11.8, 12.1, 12.2], "bonds_at_the_saddle": "Si–H 1.98 Å", "log10_prefactor": 13.5}, {"step": "SiHI2* → SiHI* + I*", "times": "2", "note": "Its lowest proposed path had no saddle. Any further barrier is the height of a pose on that path over the lowest one.", "rev-vdW-DF2": [-0.09, 0.04, 12.0, 12.1, 12.1], "r²SCAN+rVV10": [-0.1, 0.03, 12.1, 12.1, 12.2], "optB88-vdW": [0.0, 0.06, 11.8, 11.8, 11.9], "RPBE": [0.01, 0.07, 11.7, 11.8, 11.9], "log10_prefactor": 12.4}, {"step": "SiHI* → SiH* + I*", "times": "2", "rev-vdW-DF2": [0.13, 0.24, 10.1, 10.5, 10.8], "r²SCAN+rVV10": [0.15, 0.27, 9.8, 10.2, 10.6], "optB88-vdW": [0.1, 0.19, 10.5, 10.9, 11.2], "RPBE": [0.17, 0.23, 10.2, 10.6, 10.9], "bonds_at_the_saddle": "Si–I 3.14 Å", "log10_prefactor": 12.6}, {"step": "SiHI2* + I* → SiHI3*", "times": "2", "note": "Its lowest proposed path had no saddle. Any further barrier is the height of a pose on that path over the lowest one.", "rev-vdW-DF2": [0.68, 0.68, 5.7, 7.0, 8.0], "r²SCAN+rVV10": [0.69, 0.69, 5.5, 6.9, 7.9], "optB88-vdW": [0.78, 0.78, 4.6, 6.1, 7.2], "RPBE": [0.81, 0.81, 4.3, 5.9, 7.1], "log10_prefactor": 13.0}, {"step": "SiHI3* → SiHI3(g)", "times": "2", "rev-vdW-DF2": [2.28, 2.28, -6.7, -2.7, 0.2], "r²SCAN+rVV10": [2.09, 2.09, -4.6, -0.9, 1.6], "optB88-vdW": [2.19, 2.19, -5.8, -1.9, 0.8], "RPBE": [0.49, 0.49, 12.3, 13.1, 13.1], "log10_prefactor": 17.4}, {"step": "SiH* → Si* + H*", "times": "2", "rev-vdW-DF2": [-0.08, 0.28, 10.8, 11.2, 11.5], "r²SCAN+rVV10": [-0.12, 0.32, 10.4, 10.9, 11.3], "optB88-vdW": [-0.01, 0.36, 9.9, 10.5, 10.9], "RPBE": [-0.06, 0.32, 10.3, 10.8, 11.2], "bonds_at_the_saddle": "Si–H 2.03 Å", "log10_prefactor": 13.7}, {"step": "CCHCHCHCC* + H* → CCHCHCHCHC*", "rev-vdW-DF2": [-0.48, 0.86, 4.6, 6.2, 7.2], "r²SCAN+rVV10": [-0.55, 0.88, 4.4, 6.0, 7.1], "optB88-vdW": [-0.51, 0.9, 4.1, 5.8, 6.9], "RPBE": [-0.61, 0.8, 5.2, 6.7, 7.7], "bonds_at_the_saddle": "C–H 1.63 Å", "log10_prefactor": 13.7}, {"step": "CCHCHCHCHC* → cyclo[CCCHCHCHCH]*", "rev-vdW-DF2": [0.08, 1.12, 2.1, 4.2, 5.6], "r²SCAN+rVV10": [0.1, 1.28, 0.4, 2.8, 4.4], "optB88-vdW": [0.04, 1.13, 2.0, 4.1, 5.6], "RPBE": [-0.34, 0.95, 4.0, 5.7, 6.9], "bonds_at_the_saddle": "C–C 1.90 Å", "log10_prefactor": 14.0}, {"step": "cyclo[CCCHCHCHCH]* + H* → cyclo[CCHCHCHCHCH]*", "rev-vdW-DF2": [-0.36, 0.6, 6.8, 8.0, 8.7], "r²SCAN+rVV10": [-0.41, 0.65, 6.3, 7.6, 8.4], "optB88-vdW": [-0.44, 0.57, 7.2, 8.3, 9.0], "RPBE": [-0.45, 0.5, 8.0, 8.9, 9.5], "bonds_at_the_saddle": "C–H 1.68 Å", "log10_prefactor": 13.3}, {"step": "cyclo[CCHCHCHCHCH]* + H* → C6H6*", "times": "2", "rev-vdW-DF2": [-0.13, 1.06, 3.0, 5.0, 6.4], "r²SCAN+rVV10": [-0.13, 1.11, 2.4, 4.5, 6.0], "optB88-vdW": [-0.23, 1.01, 3.5, 5.4, 6.7], "RPBE": [-0.58, 0.54, 8.5, 9.5, 10.2], "bonds_at_the_saddle": "C–H 1.72 Å", "log10_prefactor": 14.3}, {"step": "C6H6* → C6H6(g)", "times": "2", "rev-vdW-DF2": [0.65, 0.65, 9.1, 10.1, 10.8], "r²SCAN+rVV10": [0.69, 0.69, 8.6, 9.7, 10.4], "optB88-vdW": [0.73, 0.73, 8.2, 9.4, 10.1], "RPBE": [-0.22, 0.0, 13.0, 13.1, 13.1], "log10_prefactor": 15.7}, {"step": "H* + I* → HI*", "times": "2", "rev-vdW-DF2": [1.16, 1.3, 0.0, 2.5, 4.2], "r²SCAN+rVV10": [1.19, 1.34, -0.3, 2.2, 3.9], "optB88-vdW": [1.14, 1.29, 0.2, 2.6, 4.3], "RPBE": [0.94, 1.08, 2.4, 4.4, 5.8], "bonds_at_the_saddle": "I–H 1.68 Å", "log10_prefactor": 13.9}, {"step": "HI* → HI(g)", "times": "2", "rev-vdW-DF2": [0.67, 0.67, 8.3, 9.4, 10.1], "r²SCAN+rVV10": [0.69, 0.69, 8.1, 9.2, 10.0], "optB88-vdW": [0.7, 0.7, 8.0, 9.2, 10.0], "RPBE": [0.19, 0.19, 13.0, 13.1, 13.1], "log10_prefactor": 15.3}, {"step": "Ti* → Ti(s)", "reaction_energy_eV": {"rev-vdW-DF2": -1.12, "r²SCAN+rVV10": -0.99, "optB88-vdW": -1.12, "RPBE": -1.08}}, {"step": "1/2 Ti(s) + Si* → 1/2 TiSi2(s)", "times": "2", "reaction_energy_eV": {"rev-vdW-DF2": -1.04, "r²SCAN+rVV10": -1.15, "optB88-vdW": -0.98, "RPBE": -1.05}}]}]}, "competing_reactions": {"fastest_steps_of_each_reactant_and_ligand": {"Ti(C6H6)2*": [{"step": "Ti(C6H6)2* → Ti(cyclo[CCHCHCHCHCH])(C6H6)* + H*", "values": "as above"}, {"step": "Ti(C6H6)2* → Ti(C6H6)2(g)", "rev-vdW-DF2": [1.03, 1.03, 6.4, 8.1, 9.3], "r²SCAN+rVV10": [1.09, 1.09, 5.7, 7.5, 8.8], "optB88-vdW": [1.11, 1.11, 5.5, 7.4, 8.7], "RPBE": [-0.09, 0.0, 13.0, 13.1, 13.1], "log10_prefactor": 17.1}, {"step": "Ti(C6H6)2* → Ti(C6H6)* + C6H6*", "note": "Its top is the highest of several saddles.", "rev-vdW-DF2": [-0.76, 0.58, 6.1, 7.2, 7.9], "r²SCAN+rVV10": [-0.77, 0.6, 6.0, 7.0, 7.8], "optB88-vdW": [-0.79, 0.55, 6.5, 7.5, 8.1], "RPBE": [-0.53, 1.05, 1.2, 3.1, 4.4], "bonds_at_the_saddle": "Ti–C 2.35 Å", "log10_prefactor": 12.3}], "SiH2I2*": [{"step": "SiH2I2* → SiH2I* + I*", "note": "Its lowest proposed path had no saddle. Any further barrier is the height of a pose on that path over the lowest one.", "rev-vdW-DF2": [-0.34, 0.08, 11.9, 12.1, 12.2], "r²SCAN+rVV10": [-0.32, 0.13, 11.3, 11.6, 11.8], "optB88-vdW": [-0.36, 0.0, 13.0, 12.9, 12.9], "RPBE": [-0.3, 0.04, 12.3, 12.4, 12.5], "log10_prefactor": 12.8}, {"step": "SiH2I2* → SiHI2* + H*", "values": "as above"}, {"step": "SiH2I2* → SiH2I2(g)", "rev-vdW-DF2": [2.08, 2.08, -4.6, -0.9, 1.7], "r²SCAN+rVV10": [2.03, 2.03, -4.1, -0.4, 2.1], "optB88-vdW": [2.01, 2.01, -3.9, -0.3, 2.2], "RPBE": [0.77, 0.77, 9.4, 10.7, 11.6], "log10_prefactor": 17.4}], "C6H6*": [{"step": "C6H6* → C6H6(g)", "values": "as above"}, {"step": "C6H6* → cyclo[CCHCHCHCHCH]* + H*", "rev-vdW-DF2": [0.13, 1.19, 1.9, 3.8, 5.2], "r²SCAN+rVV10": [0.13, 1.24, 1.4, 3.4, 4.8], "optB88-vdW": [0.23, 1.24, 1.4, 3.4, 4.8], "RPBE": [0.58, 1.13, 2.6, 4.4, 5.7], "bonds_at_the_saddle": "C–H 1.72 Å", "log10_prefactor": 14.3}]}, "the_precursor_alone": {"about": "One dose and purge of the precursor on the clean face at 400 °C, in rev-vdW-DF2's simulation.", "gases_given_off_less_taken_up_per_nm2": {"H2(g)": 3.9, "Ti(C6H6)2(g)": -1.7, "C2H2(g)": 0.026, "C6H6(g)": 0.025}, "left_on_each_nm2": {"CCHCHCHCC*": 1.3, "CCC*": 0.71, "Si*": 0.31}, "one_of_its_routes": "Ti(C6H6)2(g) → Ti(cyclo[CCHCHCHCHCH])* + CCHCHCHCC* + 2 H2(g)", "steps": [{"step": "Ti(C6H6)2(g) → Ti(C6H6)2*", "values": "as above"}, {"step": "Ti(C6H6)2* → Ti(cyclo[CCHCHCHCHCH])(C6H6)* + H*", "values": "as above"}, {"step": "Ti(cyclo[CCHCHCHCHCH])(C6H6)* → Ti(C6H6)* + cyclo[CCHCHCHCHCH]*", "values": "as above"}, {"step": "Ti(C6H6)* → Ti(cyclo[CCHCHCHCHCH])* + H*", "values": "as above"}, {"step": "cyclo[CCHCHCHCHCH]* → cyclo[CCCHCHCHCH]* + H*", "values": "as above"}, {"step": "cyclo[CCCHCHCHCH]* → CCHCHCHCHC*", "values": "as above"}, {"step": "CCHCHCHCHC* → CCHCHCHCC* + H*", "values": "as above"}, {"step": "2 H* → H2*", "times": "2", "values": "as above"}, {"step": "H2* → H2(g)", "times": "2", "values": "as above"}]}, "by_thermodynamics": {"about": "Each reactant's most favourable overall reaction by itself or with the film, whatever its rate, among the calculated solids and this network's gases, by rev-vdW-DF2's free energy at 300 °C.", "Ti(C6H6)2": {"reaction": "22 TiSi(s) + Ti(C6H6)2(g) → 11 TiSi2(s) + 12 TiC(s) + 6 H2(g)", "electronic energy, and free energy at 200, 300 and 400 °C with each gas at 1 bar, in eV": {"rev-vdW-DF2": [-7.41, -11.7, -12.28, -12.86], "r²SCAN+rVV10": [-7.01, -11.31, -11.89, -12.47], "optB88-vdW": [-7.1, -11.39, -11.97, -12.55], "RPBE": [-2.75, -7.04, -7.62, -8.2]}, "agreement": "The functionals agree on the sign at 300 °C, where they differ by up to 4.66 eV, or 43% of its mean size."}, "SiH2I2": {"reaction": "2 TiSi(s) + SiH2I2(g) → 3/2 TiSi2(s) + 1/2 TiI4(g) + H2(g)", "electronic energy, and free energy at 200, 300 and 400 °C with each gas at 1 bar, in eV": {"rev-vdW-DF2": [-0.52, -0.76, -0.81, -0.85], "r²SCAN+rVV10": [-0.37, -0.62, -0.66, -0.71], "optB88-vdW": [-0.37, -0.61, -0.66, -0.7], "RPBE": [-0.33, -0.58, -0.62, -0.67]}, "agreement": "The functionals agree on the sign at 300 °C, where they differ by up to 0.19 eV, or 28% of its mean size."}}, "decomposition_in_the_gas": {"method": "Single points in Gaussian bases in our DFT code, on PBE0-D3(BJ) structures, for the single steps that a search with the learned potential OrbMol-v2 found likeliest. Saddles have transition-state theory's rates, and bonds that break without one a ceiling, from rejoining at every collision. The rates are for 10 Pa of the vapour in 100 Pa of N2, and are forward ones alone, so less is lost where the products rejoin. Surfaces, chains and routes of several steps aren't counted, and can be far faster. Against 5 measured rates of silanes' and aluminium alkyls' eliminations at high pressure, the rates were off by a mean factor of 18.1 in ωB97M-V, 19.8 in PBE0-D3(BJ) and 86.0 in r²SCAN-D4. As free-energy barriers, in ωB97M-V, 8 differences between them of over 0.2 eV (0.68 on average) were 29% off, and 100% had the right sign. So ωB97M-V missed our pass mark (tenfold, with differences under 50% off and 85% right in sign). No transition metal's rate was checked, nor the slowing at low pressure. These rates aren't in the simulation.", "Ti(C6H6)2": {"fastest_at_400_°C": "Ti(C6H6)2 → Ti(C6H6) + C6H6", "doubts": ["Some of these results are doubtful; see the notes after them."], "log10 of a ceiling on the calculated channels' forward rate per second at 200, 300 and 400 °C": {"ωB97M-V": [-10.7, -5.3, -1.5], "PBE0-D3(BJ)": [-13.1, -7.3, -3.2], "r²SCAN-D4": [-14.2, -8.2, -4.0], "ωB97M(2)": [-18.5, -11.7, -7.0], "CCSD(T)": [-18.9, -12.1, -7.3]}, "notes_on_the_results": {"doubts": ["The fastest channel, Ti(C6H6)2 → Ti(C6H6) + C6H6, needs a change of spin, so its real rate may be lower by many powers of ten.", "ωB97M-V's energy of Ti(C6H6)2 → Ti(C6H6) + C6H6 is 75 kJ/mol below CCSD(T)'s 360 (both electronic), so the main value is unsure.", "The energy of Ti(C6H6)2 → Ti(C6H6) + C6H6 by ωB97M(2) lies 39 kJ/mol outside the other functionals' 286 to 318 (all electronic). Either side may be wrong."]}}, "SiH2I2": {"fastest_at_400_°C": "SiH2I2 → SiHI + HI", "log10 of the calculated channels' forward rate per second at 200, 300 and 400 °C": {"ωB97M-V": [-13.2, -8.7, -5.7], "PBE0-D3(BJ)": [-14.2, -9.5, -6.2], "r²SCAN-D4": [-14.1, -9.3, -6.1], "ωB97M(2)": [-13.8, -9.3, -6.1], "CCSD(T)": [-13.5, -9.0, -5.8]}}}}, "simulated_growth": {"about": "Simulated every 25 °C. Growth is the metal's atoms a nm² in the last cycle, and counts from 0.15. It's unlimited, as in chemical vapour deposition, if it's over 30 or if a dose of the precursor by itself still deposits over a quarter as much after 200 to 1,900 s of it, on the shared steps, which lack any traps or routes that this cycle's add. That deposit may then still be changing, by tenfold or more. What one reactant deposits otherwise is named at about that share, and etching is a net loss of the metal. Such rates assume an endless supply of gas. Self-limited growth needn't be saturated, since the cycle may clear the residues that stop a reactant by itself. A window is where growth is self-limited, the metal's share of the deposit is within 9 at.% of the film's, the precursor doesn't go on depositing with its residues, and no foreign solid is named. One is named only if it's favoured at the end of every dose (in unlimited growth, of the precursor's), among the elements and the incomplete set of compounds, nearly all binary, that were calculated. The face also has to hold over one atom a nm² of each of its foreign elements, even if only in whole ligands, so a solid may be favoured within a window too. Of several, the one that gains most for each of its atoms is named, though another may be more stable. All four functionals put every checked deposition from a halide, a carbonyl or RuO4 too far uphill, by about half of its enthalpy's mean size, so a lack of growth, or etching, may be false even where they agree.", "doubt": "The precursor's carbon has no sink in the model's main runs, so any that stays shuts the face, and limits the growth by assumption. A lack of deposition by the precursor alone, or a window's upper end, is therefore no sign that it's stable. Only bare C atoms and chains become graphite, so any other fragments can jam the face, and delay that by over 100 K. ", "rev-vdW-DF2": {"°C": [100, 150, 200, 250, 300, 350, 400], "Ti in a cycle": [0, 0, 0, 0, 0, 0.0074], "Si in a cycle": [0, 0, 0, 0, 0, 0.015], "Ti from the precursor alone, with no sink for its carbon": [0, 0, 0, 0, 0, 0, 0.015], "Ti from the precursor alone, if its residues can form solids, and its carbon graphite, with no barrier": [0, 0, 0, 0, 0, 0, 0.042], "C left in broken ligands by its first dose": [21, 21, 21, 21, 21, 21, 20], "at_400_°C_where_the_cycles_give_no_growth": {"most_limiting_step": "Ti(cyclo[CCHCHCHCHCH])* → Ti* + cyclo[CCHCHCHCHCH]*, in the dose and purge of SiH2I2. Its barrier on the bare face is 2.17 eV. Made ten times faster both ways, it raises the growth a few cycles later from 0.1 to 0.29, the most of 46 tried that pile up no residue. Over the last 20 of 200 more cycles the mean growth is 0.28 with that haste, and 0.1 without. It makes a bare adatom, which real growth may not need."}}, "r²SCAN+rVV10": {"outcomes": {"50 to 375 °C": "no growth of TiSi, with solid SiC favoured", "400 to 475 °C": "no growth of TiSi, with solid C favoured", "500 to 575 °C": "no growth of TiSi, with solid SiC favoured", "600 to 625 °C": "no growth of TiSi, with solid C favoured", "650 °C": "no growth of TiSi, with solid SiC favoured"}, "°C": [100, 150, 200, 250, 300, 350, 400], "Ti in a cycle": [0, 0, 0, 0, 0, 0, 0], "Si in a cycle": [0, 0, 0, 0, 0, 0.0079, 0], "Ti from the precursor alone, with no sink for its carbon": [0, 0, 0, 0, 0, 0, 0.018], "Ti from the precursor alone, if its residues can form solids, and its carbon graphite, with no barrier": [0, 0, 0, 0, 0, 0, 0.06], "still_changing_in_the_last_cycle": "375 °C", "C left in broken ligands by its first dose": [16, 21, 21, 21, 21, 21, 20]}, "optB88-vdW": {"°C": [100, 150, 200, 250, 300, 350, 400], "Ti in a cycle": [0, 0, 0, 0, 0.024, 0.42, 1.6], "Si in a cycle": [0, 0, 0, 0, 0.047, 0.83, 3.2], "Ti from the precursor alone, with no sink for its carbon": [0, 0, 0, 0, 0, 0.02, 0], "Ti from the precursor alone, if its residues can form solids, and its carbon graphite, with no barrier": [0, 0, 0, 0, 0, 0.062, 0.97], "C left in broken ligands by its first dose": [20, 21, 21, 21, 20, 20, 20], "at_325_°C_where_the_cycles_give_no_growth": {"left_on_each_nm2": {"Ti(cyclo[CCHCHCHCHCH])*": 2.8, "CCC*": 0.063}, "most_limiting_step": "Ti(C6H6)* → Ti* + C6H6*, in the dose and purge of SiH2I2. Its barrier on the bare face is 1.64 eV. Made ten times faster both ways, it raises the growth a few cycles later from 0.11 to 0.62, the most of 43 tried that pile up no residue. Over the last 20 of 200 more cycles the mean growth is 0.62 with that haste, and 0.11 without. It makes a bare adatom, which real growth may not need."}}, "RPBE": {"outcomes": {"50 to 650 °C": "no growth of TiSi"}, "°C": [100, 150, 200, 250, 300, 350, 400], "Ti in a cycle": [0, 0, 0, 0, 0, 0, 0], "Si in a cycle": [0, 0, 0, 0, 0, 0, 0], "Ti from the precursor alone, with no sink for its carbon": [0, 0, 0, 0, 0, 0, 0], "Ti from the precursor alone, if its residues can form solids, and its carbon graphite, with no barrier": [0, 0, 0, 0, 0, 0, 0], "C left in broken ligands by its first dose": [0, 0, 0, 0, 0, 0, 0], "at_400_°C_where_the_cycles_give_no_growth": {"most_limiting_step": "Ti(C6H6)2* → Ti(C6H6)* + C6H6*, in the dose and purge of Ti(C6H6)2. Its barrier on the bare face is 1.05 eV. Made ten times faster both ways, it raises the growth a few cycles later from 1.2e-08 to 7.9e-08, the most of 60 tried that pile up no residue. Over the last 20 of 200 more cycles the mean growth is 7.9e-08 with that haste, and 1.2e-08 without."}}, "rev-vdW-DF2, if every adsorbate crowds every other": {"50 °C": "no growth of TiSi, with solid TiC favoured", "75 °C": "no growth of TiSi, with solid C favoured", "100 °C": "no growth of TiSi, with solid SiC favoured", "125 °C": "no growth of TiSi", "150 °C": "no growth of TiSi, with solid SiC favoured", "175 to 200 °C": "no growth of TiSi", "225 to 325 °C": "no growth of TiSi, with solid SiC favoured", "350 to 650 °C": "no growth of TiSi"}}, "one_simulated_cycle": {"about": "Only the largest amounts are given.", "doses": [{"dose": "Ti(C6H6)2", "gases_given_off_less_taken_up": {"H2(g)": 0.76, "C2H2(g)": 0.0095}, "left_after_its_purge": {"CCC*": 3.3, "Ti(cyclo[CCHCHCHCHCH])*": 1.1, "CCHCHCHCC*": 0.082}, "change_in_solids": {"TiSi(s)": 0.067, "TiSi2(s)": -0.045}}, {"dose": "SiH2I2", "gases_given_off_less_taken_up": {"SiH2I2(g)": -11000, "SiI2(g)": 11000, "H2(g)": 11000, "SiH3I(g)": 230, "SiHI3(g)": 180, "HI(g)": 13}, "left_after_its_purge": {"CCC*": 2.9, "Ti(cyclo[CCHCHCHCHCH])*": 0.94, "C2*": 0.087}, "change_in_solids": {"TiSi2(s)": 0.26, "TiSi(s)": -0.066}}]}, "simulated_window_up_to_400_°C": {"rev-vdW-DF2": "none", "r²SCAN+rVV10": "none", "optB88-vdW": "none", "RPBE": "none", "agreement": "No functional has one.", "rev-vdW-DF2, if every adsorbate crowds every other": "none", "rev-vdW-DF2, if a metal atom can join or leave the film with one halogen, as at a kink": "none", "self-limited growth, without the window's other conditions": {"rev-vdW-DF2": "none", "r²SCAN+rVV10": "none", "optB88-vdW": "350 to 400 °C", "RPBE": "none"}}}